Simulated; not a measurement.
{"formula": "Ca3FeN3", "space_group": "Cmcm", "property": "band gap and magnetic moments under pressure", "method": {"name": "r²SCAN, from cells of slightly less and more volume with the shape and atoms relaxed, at 0 K", "program": "dft", "known_error": "In our tests of r²SCAN on nine mostly stiff crystals without moments, the gap's dE/d ln V was on average 1.0 eV from the measured one and its dE/dP 7 meV per GPa, though a soft crystal's error per GPa can be many times that, and those tests say nothing of a magnet's slopes."}, "notes": ["The remaining notes are on the crystal's structure and ground state.", "r²SCAN can choose the wrong magnetic order, or give one to a crystal that really has none."], "caution": "Some of these results are doubtful; see the notes after them.", "structure": {"cell": {"a": 8.561, "b": 9.966, "c": 4.991}, "sites": [["Ca", "4c", 0, 0.1079, 0.25], ["Ca", "8g", 0.2206, 0.3795, 0.25], ["Fe", "4c", 0, 0.6938, 0.25], ["N", "4c", 0, 0.8744, 0.25], ["N", "8g", 0.1984, 0.6317, 0.25]], "relaxed_in": "r²SCAN", "starting_structure": "a calculated one from the Open Quantum Materials Database"}, "values": {"gap_slope_with_pressure_meV_per_GPa": -10.0, "gap_slope_with_log_volume_eV": 0.94, "least_direct_gap_slope_with_log_volume_eV": 0.71, "log_moment_slope_with_log_volume": 0.25, "hydrostatic_bulk_modulus_GPa": 93.8}, "ground_state": {"method": "r²SCAN", "program": "dft", "energy_above_hull_meV_per_atom": 0, "band_gap_eV": 0.6, "magnetic_order": "antiferromagnetic"}, "notes_on_the_results": {"notes": ["With 2% less and more volume (steps of 0.02 in ln V), and the shape and atoms relaxed, in the same magnetic order, the pressure changes by +1.96 and −1.79 GPa, which is a bulk modulus of 93.8 GPa. Each 1% of volume changes a by 0.35%, b by 0.34% and c by 0.31%.", "The r²SCAN gap changes by −20 meV when squeezed and by +18 meV when stretched, so dE/d ln V is 0.94 eV and dE/dP is −10.0 meV per GPa.", "The least direct gap changes by −16 meV when squeezed and by +12 meV when stretched, so its dE/d ln V is 0.71 eV and its dE/dP is −7.6 meV per GPa.", "The integral of the spin density's size, which is 0.48 μB per atom, changes by −0.51% when squeezed and by +0.50% when stretched, so d ln m/d ln V is 0.25.", "A slope of under 1 eV in the volume is within the method's error, so even its sign is unsure.", "The remaining notes are on the crystal's structure and ground state.", "Without a U, the gap in r²SCAN of a compound with moments on an open d shell can be several times too narrow."]}, "run_times": {"this_property": ["r²SCAN relaxation in a fixed cell, 6 runs (28 atoms, 108 k-points, spin-polarised): from 35 s (2 steps) to 56 s (5 steps) on 16 vCPUs (AMD EPYC), summing to 4.2 min.", "r²SCAN single point with band energies, 3 runs (28 atoms, 108 k-points, bands at 55 k-points, spin-polarised): 37 to 46 s each on 16 vCPUs (AMD EPYC), summing to 2.1 min.", "Together these used 1.7 vCPU-hours."]}}